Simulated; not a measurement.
{"formula": "SrLa2IrO6", "space_group": "P2_1/c", "property": "band gap and magnetic moments under pressure", "method": {"name": "r²SCAN, from cells of slightly less and more volume with the shape and atoms relaxed, at 0 K", "program": "The DFT code (and the DFT code for the ground state's spin–orbit coupling)", "known_error": "In our tests of r²SCAN on nine mostly stiff crystals without moments, the gap's dE/d ln V was on average 1.0 eV from the measured one and its dE/dP 7 meV per GPa, though a soft crystal's error per GPa can be many times that, and those tests say nothing of a magnet's slopes."}, "notes": ["The slopes leave out spin–orbit coupling, which can change them.", "The remaining notes are on the crystal's structure and ground state.", "The magnetic orders were compared without spin–orbit coupling, which is strong on Ir, and can change which is lowest.", "r²SCAN can choose the wrong magnetic order, or give one to a crystal that really has none."], "caution": "Some of these results are doubtful; see the notes after them.", "values": {"gap_slope_with_pressure_meV_per_GPa": -0.7, "gap_slope_with_log_volume_eV": 0.09, "least_direct_gap_slope_with_log_volume_eV": -0.24, "log_moment_slope_with_log_volume": 0.23, "hydrostatic_bulk_modulus_GPa": 135}, "structure": {"cell": {"a": 5.729, "b": 6.09, "c": 10.166, "beta": 124.54}, "sites": [["La", "4e", 0.2287, 0.0588, 0.7445], ["Sr", "2a", 0, 0, 0], ["Ir", "2d", 0.5, 0, 0.5], ["O", "4e", 0.1578, 0.1684, 0.4495], ["O", "4e", 0.2657, 0.7224, 0.4259], ["O", "4e", 0.4006, 0.0655, 0.2737]], "relaxed_in": "r²SCAN", "starting_structure": "a guess, made by putting other elements into a known structure and scaling its cell"}, "ground_state": {"method": "r²SCAN", "program": "The DFT code, and the DFT code for spin–orbit coupling, in r²SCAN's locally collinear form", "energy_above_hull_meV_per_atom": 75, "band_gap_eV": 0.36, "band_gap_with_spin_orbit_eV": 0.5, "magnetic_order": "antiferromagnetic"}, "notes_on_the_results": {"notes": ["With 1% less and more volume (steps of 0.01 in ln V), and the shape and atoms relaxed, in the same magnetic order, the pressure changes by +1.39 and −1.32 GPa, which is a bulk modulus of 135 GPa. Each 1% of volume changes a by 0.24%, b by 0.29% and c by 0.34%, and the angles too.", "The r²SCAN gap changes by −1 meV when squeezed and by +1 meV when stretched, so dE/d ln V is 0.09 eV and dE/dP is −0.7 meV per GPa.", "The least direct gap changes by +3 meV when squeezed and by −2 meV when stretched, so its dE/d ln V is −0.24 eV and its dE/dP is 1.8 meV per GPa.", "The integral of the spin density's size, which is 0.11 μB per atom, changes by −0.24% when squeezed and by +0.22% when stretched, so d ln m/d ln V is 0.23.", "A slope of under 1 eV in the volume is within the method's error, so even its sign is unsure.", "The remaining notes are on the crystal's structure and ground state.", "Without a U, the gap in r²SCAN of a compound with moments on an open d shell can be several times too narrow.", "Spin–orbit coupling takes the ground state's largest spin moment from 0.50 to 0.09 μB.", "The two runs' gaps are 0.52 eV with the coupling and 0.37 eV without it, and the gap that is given adds that change to the ground state's own.", "With spin–orbit coupling, Ir's spin density can point many ways within each atom, and r²SCAN has no unique form for that. The run with it takes the locally collinear form, which follows the spin's direction at each point. The gap and Ir's spin can depend strongly on that choice, and on the code. The projected form, which is the DFT code's default and takes only the spin along one axis, tends to give narrower gaps, and the multicollinear form wider ones. None is known to be the most accurate."]}, "run_times": {"this_property": ["r²SCAN relaxation in a fixed cell, 9 runs (40 atoms, 72 k-points, spin-polarised): from 42 s (1 step) to 2.5 min (6 steps) on 16 vCPUs (AMD EPYC), summing to 15 min.", "r²SCAN single point with band energies, 3 runs (40 atoms, 72 k-points, bands at 26 k-points, spin-polarised): 47 to 51 s each on 16 vCPUs (AMD EPYC), summing to 2.4 min.", "Together these used 4.7 vCPU-hours."]}}